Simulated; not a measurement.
{"formula": "Rb3K3MgBr8", "space_group": "R-3m", "property": "Bader charges", "method": {"name": "r²SCAN+rVV10, with Bader's analysis of the density", "program": "our DFT code", "known_error": "In our tests on over 100 crystals, our DFT code's and VASP's mean charges of an element differed by 0.01 e in the median, and by about 0.3 e at most, in perchlorates, where our DFT code's match a calculation with all the electrons."}, "notes": ["A Bader charge is not an oxidation state: in a salt it's usually smaller, and in an alloy it also counts how the atoms share the space.", "Our own script averages the atoms' charges, and gives any maximum of the density on a bond between two like atoms of a non-metal or metalloid to those atoms.", "The remaining notes are on the crystal's structure and ground state.", "The gap of a halide in r²SCAN+rVV10 is typically 25 to 35% too narrow, by our tests."], "structure": {"cell": {"a": 9.425, "c": 22.335}, "sites": [["Rb", "9d", 0.5, 0, 0.5], ["K", "9e", 0.5, 0, 0], ["Mg", "3b", 0, 0, 0.5], ["Br", "6c", 0, 0, 0.2547], ["Br", "18h", 0.1359, 0.8641, 0.5715]], "relaxed_in": "r²SCAN+rVV10", "starting_structure": "a calculated one from the Alexandria database"}, "values": {"mean_charges_e": {"Rb": 0.84, "K": 0.84, "Mg": 1.72, "Br": -0.85}, "mean_basin_volumes_Å3": {"Rb": 28.6, "K": 22.1, "Mg": 6.2, "Br": 44.0}}, "ground_state": {"method": "r²SCAN+rVV10", "program": "our DFT code", "energy_above_hull_meV_per_atom": 33, "magnetic_order": "none"}, "notes_on_the_results": {"notes": ["The basins leave out 11% of the cell, where the density is under 0.001 electrons per bohr³."]}, "run_times": {"this_property": ["Our DFT code, r²SCAN+rVV10 single point with Bader charges (15 atoms, 4×4×4 k-mesh): 26 s on 4 vCPUs (Intel Xeon)."]}}